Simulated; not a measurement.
{"formula": "Ba3TeSe2", "space_group": "Immm", "property": "band gap under pressure", "method": {"name": "r²SCAN+rVV10, from cells of slightly less and more volume with the shape and atoms relaxed, at 0 K", "program": "dft", "known_error": "In our tests of r²SCAN on nine mostly stiff crystals without moments, the gap's dE/d ln V was on average 1.0 eV from the measured one and its dE/dP 7 meV per GPa, though a soft crystal's error per GPa can be many times that."}, "notes": ["The slopes leave out spin–orbit coupling, which can change them.", "The remaining notes are on the crystal's structure and ground state.", "The gap in r²SCAN+rVV10 is typically 20 to 30% too narrow, by our tests.", "With spin–orbit coupling a gap in r²SCAN+rVV10 is usually too narrow, so it needn't be nearer the real one than the gap without."], "caution": "Some of these results are doubtful; see the notes after them.", "structure": {"cell": {"a": 4.757, "b": 6.769, "c": 14.317}, "sites": [["Ba", "2a", 0, 0, 0], ["Ba", "4i", 0, 0, 0.3236], ["Te", "2d", 0.5, 0, 0.5], ["Se", "4j", 0.5, 0, 0.1652]], "relaxed_in": "r²SCAN+rVV10", "starting_structure": "a calculated one from the Alexandria database"}, "values": {"gap_slope_with_pressure_meV_per_GPa": -49.3, "gap_slope_with_log_volume_eV": 1.84, "least_direct_gap_slope_with_log_volume_eV": null, "hydrostatic_bulk_modulus_GPa": 37.3}, "ground_state": {"method": "r²SCAN+rVV10", "program": "dft", "energy_above_hull_meV_per_atom": 18, "band_gap_eV": 2.05, "band_gap_with_spin_orbit_eV": 1.87, "magnetic_order": "none"}, "notes_on_the_results": {"notes": ["With 2% less and more volume (steps of 0.02 in ln V), and the shape and atoms relaxed, the pressure changes by +0.78 and −0.71 GPa, which is a bulk modulus of 37.3 GPa. Each 1% of volume changes a by 0.33%, b by 0.35% and c by 0.33%.", "The r²SCAN+rVV10 gap changes by −38 meV when squeezed and by +36 meV when stretched, so dE/d ln V is 1.84 eV and dE/dP is −49.3 meV per GPa.", "The least direct gap changes by −47 meV when squeezed and by +37 meV when stretched. Those make no single slope. The squeezed side alone gives a dE/d ln V of 2.33 eV and the stretched side 1.85, and neither counts as a result.", "The remaining notes are on the crystal's structure and ground state.", "Another structure of this formula, one from OQMD in space group P-3m1, lies 7 meV per atom below the crystal."]}, "run_times": {"this_property": ["r²SCAN+rVV10 relaxation in a fixed cell, 6 runs (6 atoms, 160 k-points): from 7 s (1 step) to 10 s (3 steps) on 16 vCPUs (AMD EPYC), summing to 51 s.", "r²SCAN+rVV10 single point with band energies, 3 runs (6 atoms, 48 k-points, bands at 26 k-points): 8 to 9 s each on 4 vCPUs (AMD EPYC), summing to 26 s.", "Together these used 15 vCPU-minutes."]}}